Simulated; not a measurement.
{"formula": "Na(NO3)2(O2)", "space_group": "P-1", "property": "magnetic ground state among collinear orders", "method": {"name": "r²SCAN+rVV10", "program": "dft", "known_error": "On insulators without a U in our tests, it told rightly whether a magnet has a net moment or is an antiferromagnet in 124 of 135, missed measured ordered moments by 0.4 μB on average, and gave an order to 9 of 22 that really have none. Its competing phases and elements may have used any of our builds. Put on one zero, their energies agreed within 0.13 meV per atom in nine of ten, but about one magnetic run in fifty ended in another state."}, "notes": ["The moments are spins alone, and a site's is that within a sphere whose radius is about 0.4 of its atom's shortest bond.", "A label such as O1 counts that element's sites, in the structure's order.", "Where the moments lie on non-metals, the gap in r²SCAN+rVV10 can be far narrower than a hybrid functional's."], "caution": "Some of these results are doubtful; see the notes after them.", "structure": {"cell": {"a": 3.632, "b": 4.811, "c": 8.305, "alpha": 101.13, "beta": 85.56, "gamma": 107.42}, "sites": [["Na", "1a", 0, 0, 0], ["N", "2i", 0.4209, 0.4929, 0.7809], ["O", "2i", 0.1903, 0.2397, 0.7716], ["O", "2i", 0.36, 0.9183, 0.5225], ["O", "2i", 0.3955, 0.6913, 0.8999], ["O", "2i", 0.3236, 0.4506, 0.3257]], "relaxed_in": "r²SCAN+rVV10", "starting_structure": "a calculated one from the Alexandria database"}, "values": {"magnetic_order": "antiferromagnetic", "kind_of_order_is_decided_in_this_method": true, "net_moment_μB_per_formula_unit": 0.0, "site_moments_μB": {"O1": [0.06, -0.06], "O2": [0.41, -0.41], "O3": [0.04, -0.04], "O4": [0.07, -0.07]}, "list_of_orders": [{"order": "the ground state's order (spins opposed in all of the O2–O2 pairs at 3.07 Å, none at 4.04 Å and none at 7.89 Å)", "energy_meV_per_magnetic_atom": -3.2}, {"order": "spins opposed in all of the O2–O2 pairs at 3.07 Å, none at 4.04 Å and all at 7.89 Å", "energy_meV_per_magnetic_atom": -3.1}, {"order": "spins opposed in all of the O2–O2 pairs at 3.07 Å, all at 4.04 Å and all at 7.89 Å", "energy_meV_per_magnetic_atom": -2.8}, {"order": "spins opposed in all of the O2–O2 pairs at 3.07 Å, all at 4.04 Å and none at 7.89 Å", "energy_meV_per_magnetic_atom": -2.7}, {"order": "parallel spins", "energy_meV_per_magnetic_atom": 0}]}, "ground_state": {"method": "r²SCAN+rVV10", "program": "dft", "energy_above_hull_meV_per_atom": 65}, "notes_on_the_results": {"notes": ["By their coarse meshes of k-points, the list's energies can be several meV off.", "The crystal's relaxation moved far from the starting structure.", "Spins are parallel out to 1.17 Å, and opposed in all of the O2–O2 pairs at 3.02 Å and in all at 3.63 Å. The spins form alternating (1 −1 0) layers, 3.2 Å apart.", "This is the lowest state found from nine collinear starts. The list's distances and energies, per magnetic atom, are from rougher runs with fewer k-points, on the structure relaxed from parallel spins. With the two compared states relaxed and with the full k-points, this state lies 3.7 meV per magnetic atom below parallel spins. The list leaves out further states, from 0.0 up. The atoms that count as magnetic here are 1/4 of the O."]}}